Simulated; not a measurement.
{"formula": "Na3LiTeO5", "space_group": "P-1", "property": "band gap under pressure", "method": {"name": "r²SCAN, from cells of slightly less and more volume with the shape and atoms relaxed, at 0 K", "program": "dft", "known_error": "In our tests of r²SCAN on nine mostly stiff crystals without moments, the gap's dE/d ln V was on average 1.0 eV from the measured one and its dE/dP 7 meV per GPa, though a soft crystal's error per GPa can be many times that."}, "notes": ["The slopes leave out spin–orbit coupling, which can change them.", "The remaining notes are on the crystal's structure and ground state.", "The gap in r²SCAN is typically 20 to 30% too narrow, by our tests."], "caution": "Some of these results are doubtful; see the notes after them.", "structure": {"cell": {"a": 5.651, "b": 6.022, "c": 7.687, "alpha": 76.41, "beta": 70.7, "gamma": 73.53}, "sites": [["Na", "2i", 0.0215, 0.2417, 0.4888], ["Na", "2i", 0.1878, 0.0529, 0.1101], ["Na", "2i", 0.2023, 0.5605, 0.0821], ["Li", "2i", 0.3741, 0.8696, 0.6565], ["Te", "2i", 0.3964, 0.3427, 0.6979], ["O", "2i", 0.1424, 0.1616, 0.7713], ["O", "2i", 0.1479, 0.6218, 0.7696], ["O", "2i", 0.3477, 0.4451, 0.4326], ["O", "2i", 0.348, 0.9213, 0.3951], ["O", "2i", 0.4843, 0.276, 0.922]], "relaxed_in": "r²SCAN", "starting_structure": "a calculated one from the Open Quantum Materials Database"}, "values": {"gap_slope_with_pressure_meV_per_GPa": 50.3, "gap_slope_with_log_volume_eV": -2.93, "least_direct_gap_slope_with_log_volume_eV": null, "hydrostatic_bulk_modulus_GPa": 58.2}, "ground_state": {"method": "r²SCAN", "program": "dft", "energy_above_hull_meV_per_atom": 0, "band_gap_eV": 3.17, "band_gap_with_spin_orbit_eV": 3.18, "magnetic_order": "none"}, "notes_on_the_results": {"notes": ["With 2% less and more volume (steps of 0.02 in ln V), and the shape and atoms relaxed, the pressure changes by +1.21 and −1.12 GPa, which is a bulk modulus of 58.2 GPa. Each 1% of volume changes a by 0.24%, b by 0.14% and c by 0.71%, and the angles too.", "The r²SCAN gap changes by +56 meV when squeezed and by −61 meV when stretched, so dE/d ln V is −2.93 eV and dE/dP is 50.3 meV per GPa.", "The least direct gap changes by +38 meV when squeezed and by −76 meV when stretched. Those make no single slope. The squeezed side alone gives a dE/d ln V of −1.92 eV and the stretched side −3.78, and neither counts as a result."]}, "run_times": {"this_property": ["r²SCAN relaxation in a fixed cell, 9 runs (20 atoms, 168 k-points): from 23 s (3 steps) to 45 s (5 steps) on 16 vCPUs (Intel Xeon), summing to 5.0 min.", "r²SCAN single point with band energies, 3 runs (20 atoms, 48 k-points, bands at 69 k-points): 9 to 16 s each on 16 vCPUs (Intel Xeon), summing to 36 s.", "Together these used 89 vCPU-minutes."]}}